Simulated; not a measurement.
{"formula": "RbBaNpS4", "space_group": "I4mm", "property": "orbital make-up of the electronic states", "method": {"name": "r²SCAN+rVV10, with Löwdin's projections of the states", "program": "our DFT code", "known_error": "In our tests on 61 crystals, our DFT code and VASP agreed within 0.05 eV on a centre and 1 point on a share nine times in ten, but another choice of orbitals often changes a share by 10 to 60% of itself, and typically moves a centre by 0.1 eV, or by 0.3 for an early metal's d and 0.7 for a metal's p."}, "notes": ["Our DFT code projects the states on free atoms' orbitals, made orthogonal by Löwdin's method, and our own script averages over energy, so counts and shares are approximate.", "A shell's centre is the mean energy of the middle 80% of its filled states, over all its element's atoms, and its marks are the means around their 10% and 90% points. Its count includes its share of the bonds, so a formally empty shell has one too.", "Energies are from the valence-band top, and states are counted down to −12 eV, or −17 for Rb 4p, Ba 5p, Np 6d and S 3p. A shell may have gaps between its marks, so its centre is a mean and needn't be a level. Weight in a distant band can pull a mark far out, and the centre too.", "In reality the 5f states of Np are much changed by spin–orbit coupling and by correlation, which are left out, so their figures are only a rough guide.", "The shares of the highest filled and the lowest empty state are means over any states that are degenerate with them. Those within 0.3 eV can differ, since a flatter band nearby can outweigh that state.", "The rest of the states lies in shells that aren't named, such as most elements' outer s, or in no orbital, as between the atoms. Most metals' empty p shells aren't projected on, so their neighbours' counts and shares take in part of that weight.", "The empty d shell of Ba is projected on for the shares, and not for the counts.", "The d shells of Ba and Np are wide enough to take in part of the neighbours' states, so their weight in the filled states can be too high.", "These states are calculated without spin–orbit coupling, which would split Ba 5p and Rb 4p.", "The remaining notes are on the crystal's structure and ground state.", "A partly filled 5f shell has several states in r²SCAN, and a calculation can end in one that is up to 0.1 eV per atom above the lowest, with another gap and another ranking of the magnetic orders.", "The ground state's moments on neptunium are the spins alone, without the orbital moments that spin–orbit coupling brings. The real moments on neptunium, and their order, may be quite different, or they may vanish.", "r²SCAN puts the filled 5f levels of neptunium too high and the empty ones too low, so the real gap may be much wider than r²SCAN's.", "The ground state's two gaps alone don't show whether spin–orbit coupling has inverted the bands.", "With spin–orbit coupling a gap in r²SCAN+rVV10 is usually too narrow, unless the bands are inverted, so it needn't be nearer the real one than the gap without.", "r²SCAN+rVV10 can choose the wrong magnetic order, or give one to a crystal that really has none."], "caution": "The crystal's structure or ground state is in some doubt; see the notes after the results.", "structure": {"cell": {"a": 5.196, "c": 15.75}, "sites": [["Rb", "2a", 0, 0, 0], ["Ba", "2a", 0, 0, 0.2776], ["Np", "2a", 0, 0, 0.6376], ["S", "2a", 0, 0, 0.4787], ["S", "2a", 0, 0, 0.7986], ["S", "4b", 0, 0.5, 0.1471]], "relaxed_in": "r²SCAN+rVV10", "starting_structure": "a calculated one from the Alexandria database"}, "values": {"filled_shells": {"Rb 4p": {"electrons_per_atom": 6.0, "centre_eV": -10.23, "lower_mark_eV": -10.5, "upper_mark_eV": -10.1}, "Ba 5p": {"electrons_per_atom": 6.0, "centre_eV": -12.87, "lower_mark_eV": -13.2, "upper_mark_eV": -11.9}, "Np 6d": {"electrons_per_atom": 2.7, "centre_eV": null, "lower_mark_eV": null, "upper_mark_eV": -2.0}, "Np 5f": {"electrons_per_atom": 3.9, "centre_eV": -1.23, "lower_mark_eV": -2.3, "upper_mark_eV": -0.3}, "S 3p": {"electrons_per_atom": 4.7, "centre_eV": -1.99, "lower_mark_eV": -3.3, "upper_mark_eV": -0.8}}, "shares_within_0.3_eV_of_the_valence_band_top_percent": {"Np 5f": 58, "S 3p": 36, "Ba 5d": 2, "Np 6d": 1, "the rest": 2}, "shares_within_0.3_eV_of_the_conduction_band_bottom_percent": {"Np 5f": 76, "S 3p": 18, "Ba 5d": 2, "Np 6d": 1, "the rest": 3}, "shares_of_the_highest_filled_state_percent": {"Np 5f": 60, "S 3p": 34, "Ba 5d": 2, "Np 6d": 1, "the rest": 2}, "shares_of_the_lowest_empty_state_percent": {"Np 5f": 68, "S 3p": 25, "Ba 5d": 2, "the rest": 4}}, "ground_state": {"method": "r²SCAN+rVV10", "program": "our DFT code", "energy_above_hull_meV_per_atom": 84, "magnetic_order": "antiferromagnetic", "kind_of_order_is_decided_in_this_method": false}, "notes_on_the_results": {"notes": ["Part of Np 6d lies far down, among the s bands, which pull its lower mark down to −12.0 eV, and can pull its centre too, which comes out at −4.70 eV, so neither is given as a value.", "The highest energy at which Rb 4p holds most of the states is −10.09 eV, and the next band begins 5.85 eV above that. The highest energy at which Ba 5p holds most of the states is −12.74 eV, and the next band begins 0.30 eV above that.", "The remaining notes are on the crystal's structure and ground state.", "The magnetic order is undecided, since the states that were compared may fill their orbitals differently.", "In its magnetic order, a distortion strains the crystal by up to 0.5% and shifts atoms by up to 0.02 Å, which is averaged out in the structure that is given."]}, "run_times": {"this_property": ["Our DFT code, r²SCAN+rVV10 single point with density of states, 2 runs (14 atoms, 108 k-points, 726-point k-mesh for the density of states, spin-polarised): 4.5 to 7.2 min each on 16 vCPUs (Intel Xeon).", "Of these, the runs added for the analysis of the shells (methods run: r²SCAN+rVV10) used 1.9 vCPU-hours.", "Of these, the runs added for the analysis of the band edges (methods run: r²SCAN+rVV10) used 72 vCPU-minutes.", "A calculation may also rest on runs that weren't added for it."]}}